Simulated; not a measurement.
{"material": "amorphous Ni₄₄Pt₃₁B₁₈P₇", "nominal_atomic_percent": {"B": 18.0, "Ni": 44.0, "P": 7.0, "Pt": 31.0}, "how_its_cells_were_made": "The learned potential PET-MAD-S 1.6 cooled 6 melts of about 100 atoms (starting temperature 3700 to 4100 K) at 100 to 110 K/ps, with its pressure corrected to DFT's, to 45% of their starting temperature, and then to 300 K in a few ps. VASP, in r²SCAN at one k-point, without spin, then relaxed each glass's atoms and volume at 0 K. So fast a quench leaves more disorder than a real glass has, and the composition may really crystallise or unmix.", "cells": 6, "density": {"method": "The volume that VASP's r²SCAN gave after the learned potential's quench.", "known_error": "Against 31 measured amorphous metals it was 3% high on average, and its root-mean-square error in a change was 9%.", "g_per_cm3": 12.8}, "resistivity": {"method": "Calculated by the Kubo–Greenwood formula, in r²SCAN without spin, by our plane-wave PAW DFT code, at 500 eV on a shifted 3×3×3 mesh. The formula's delta function is broadened to a half-width of 0.1 eV at 1/e of its height. The cells' conductivities are averaged over the axes and then over the cells. The structure is VASP's relaxed one, with no thermal motion, so the temperature enters only by the Fermi function. Spin–orbit coupling, localisation beyond the cell, and a real sample's impurities, voids and surfaces are left out.", "known_error": "It narrowly missed our bar on 93 measured amorphous metals with under 40% of Mn, Fe and Co. It was about 10% low on average, and the root-mean-square error of the logarithm was 26% (32% among films), against 53% for one constant. By a split made afterwards, the 71 that are based on transition metals give 21% against 28%, with 83% of clearly different pairs in the right order, where our bar is 85%. All ten that measure over 300 µΩ cm came out at 0.4 to 0.7 of that. Only one of the 93 held nitrogen, and none was a boride or phosphide of an early transition metal.", "numerical_tests": "In tests on other cells, a 4×4×4 mesh moved seven resistivities by −2 to +7%. In PBEsol, 200 atoms moved three glasses' by about 1%, and raised a better conductor's by 19%. Our own sum on VASP's matrix elements agreed within 3% in three cells, in r²SCAN and PBEsol.", "cautions": ["Some of these results are doubtful; see the notes after them."], "at_300_k_microohm_cm": 120.0, "its_standard_error_over_the_cells": 3.0, "by_cell_microohm_cm": {"1": 130.0, "2": 125.0, "3": 124.0, "4": 108.0, "5": 118.0, "6": 119.0}, "at_other_broadenings_microohm_cm": {"0.05 eV": 128.0, "0.2 eV": 123.0, "0.4 eV": 130.0}, "notes_on_the_results": {"cautions": ["In cells 4, 5 and 6, the program found no broadening at which the conductivity is level at 300 K.", "Among the checked alloys that were calculated at 100 to 200 µΩ cm, one constant did as well as this method (22%), so a small difference from another such alloy may not be real."]}}, "thermal_conductivity": {"method": "The electrons' part is from the same Kubo–Greenwood sums, in r²SCAN without spin, by our plane-wave PAW DFT code. The vibrations' part is by the harmonic theory of Allen and Feldman, in r²SCAN without spin, by our plane-wave PAW DFT code. That relaxed the atoms of cells 1 and 2 again, and found the force constants by perturbation theory, at 500 eV and Γ with the levels smeared by 0.2 eV. They were interpolated to 4×4×4 wavevectors, and the theory's delta function was given a standard deviation of 0.59 to 0.62 meV. The structure is frozen at every temperature. Anharmonicity and the long free paths of sound waves are left out.", "known_error": "It failed our check on 17 totals from laboratories, with a root-mean-square error of the logarithm of 44%, against 42% for a guess from one resistivity for all. Without one paper's three Fe–Sn films, whose values are indirect, those are 27 and 39%. By a split made afterwards, the seven non-magnetic ones, all bulk glasses of Zr or Pd, give 9 and 15%, but are too few to judge by. The electrons' part has the resistivity's error. In five non-magnetic glasses the vibrations' part was 0.4 to 0.8 of what the measured total leaves after the Wiedemann–Franz law. Only room temperature was compared.", "total_at_300_k_w_per_m_k": 6.59, "electrons_part_at_300_k_w_per_m_k": 6.09, "their_lorenz_number_v2_per_k2": 2.44e-08, "vibrations_part_at_300_k_w_per_m_k": 0.5, "total_by_temperature_w_per_m_k": {"100 K": 2.43, "150 K": 3.51, "200 K": 4.56, "250 K": 5.58, "300 K": 6.59, "400 K": 8.59, "500 K": 10.6, "600 K": 12.6}}, "thermopower": {"method": "The same Kubo–Greenwood sums, in r²SCAN without spin, by our plane-wave PAW DFT code.", "known_error": "It isn't converged in the mesh or the broadening, and halving or doubling that flipped its sign in about a third of 270 alloys. In three papers' nine glasses, eight of them based on Ca or Ga, its sign was right, and its root-mean-square error was 4 µV/K, against 6 for guessing zero. It didn't follow their changes with composition.", "at_300_k_microvolt_per_k": -0.4, "its_standard_error_over_the_cells": 1.0, "at_other_broadenings_microvolt_per_k": {"0.05 eV": -3.3, "0.2 eV": 0.2}}, "density_of_states": {"method": "Our sums over the same levels, in r²SCAN without spin, by our plane-wave PAW DFT code, each broadened by exp(−x²/s²) with s = 0.15 eV, and counting both spins.", "known_error": "It wasn't checked against measurements. A measured Sommerfeld coefficient is larger than the bare one, by the electrons' coupling to vibrations and spins.", "at_the_fermi_level_per_ev_and_atom": 0.57, "bare_sommerfeld_coefficient_mj_per_k2_and_mole_of_atoms": 1.3, "by_depth_below_the_fermi_level_per_ev_and_atom": {"0.5 eV": 1.38, "1 eV": 1.76, "1.5 eV": 1.63, "2 eV": 1.44, "2.5 eV": 1.33, "3 eV": 1.2, "3.5 eV": 1.09, "4 eV": 1.0, "4.5 eV": 0.96, "5 eV": 0.88, "5.5 eV": 0.74, "6 eV": 0.6, "6.5 eV": 0.51, "7 eV": 0.43, "7.5 eV": 0.37, "8 eV": 0.18}}, "thermodynamics": {"method": "Our harmonic sums over the modes of cells 1 and 2, in r²SCAN without spin, by our plane-wave PAW DFT code, at constant volume and with no part for electrons or spins.", "known_error": "They weren't checked against measurements. They leave out anharmonicity, expansion, the glass transition and the configurational entropy.", "heat_capacity_j_per_g_k": {"100 K": 0.149, "150 K": 0.191, "200 K": 0.217, "250 K": 0.233, "300 K": 0.244, "400 K": 0.256, "500 K": 0.263, "600 K": 0.267}, "vibrational_entropy_at_300_k_j_per_k_and_mole_of_atoms": 30.8, "zero_point_energy_mev_per_atom": 41.7}, "run_times": ["r²SCAN ground state and Kubo–Greenwood sums in our DFT code, 6 runs (97 to 103 atoms): 184 to 250 s each on 16 vCPUs (AMD EPYC).", "r²SCAN relaxation, perturbation theory and Allen–Feldman sums in our DFT code, 2 runs (97 to 103 atoms): 599 to 1,015 s each on 16 vCPUs (AMD EPYC)."]}